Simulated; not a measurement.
{"formula": "RbScO2", "space_group": "P6_3/mmc", "property": "relaxed structure and formation energy", "method": {"name": "r²SCAN", "program": "dft", "known_error": "On oxides and halides in our tests, it missed measured formation enthalpies by 0.07 eV per atom and volumes by 1% on average. Its competing phases and elements may have used any of our builds. Put on one zero, their energies agreed within 0.13 meV per atom in nine of ten, but about one magnetic run in fifty ended in another state."}, "notes": ["A learned potential took the relaxation's first steps, and DFT finished it. No distortion of lower symmetry was looked for, except any that an order of spins or orbitals brings, so the crystal may be unstable against one.", "The hull is built from a list of measured and predicted phases of these elements, in the same method. Most of those were relaxed by a learned potential and then loosely by DFT, which in a few left the potential's cell as it was.", "In our tests the cohesive energies of 22 transition metals missed by 0.4 eV per atom on average, and a compound carries its elements' errors in proportion.", "The formation energy is relative to bcc Rb, hcp Sc (ferromagnetic in r²SCAN, unlike the real metal; the moments lower that metal by about 40 meV per Sc atom) and O₂ molecules.", "The gap in r²SCAN is typically 20 to 30% too narrow, by our tests."], "values": {"formation_energy_eV_per_atom": -2.935, "energy_above_hull_meV_per_atom": 0, "cohesive_energy_eV_per_atom": 5.55, "band_gap_eV": 4.01, "gap_is_direct": false, "least_direct_gap_eV": 4.44, "density_g_per_cm3": 4.61, "volume_Å3_per_atom": 14.61, "magnetic_order": "none", "dimensions_of_bonding": 3, "is_polar": false, "nearest_neighbours_Å": {"Sc–O": 2.16, "Rb–O": 2.83}, "neighbours": {"Rb": "6 O at 2.83 Å [distorted RbO₆ trigonal prism]", "Sc": "6 O at 2.16 Å [ScO₆ octahedron, angles 83 to 97°]", "O": "3 Sc at 2.16 Å and 3 Rb at 2.83 Å"}, "shortest_distances_of_other_pairs_Å": {"Rb–Rb": 3.25, "Sc–Sc": 3.25, "Rb–Sc": 3.71}, "lowest_mixture_of_other_formulas": [{"formula": "RbSc3O5", "space_group": "Pnma", "share_of_atoms": 0.562, "formation_energy_eV_per_atom": -3.467, "structure_is_by_analogy": true}, {"formula": "Rb3ScO3", "space_group": "P2_1/c", "share_of_atoms": 0.438, "formation_energy_eV_per_atom": -2.19, "structure_is_by_analogy": true}], "energy_above_that_mixture_meV_per_atom": -27}, "measured": ["Measured at an unlisted temperature: a = 3.251 Å and c = 12.786 Å (Wiench et al., Zeitschrift für anorganische und allgemeine Chemie 436, 169, 1977; COD 1528203). The relaxed volume is 0.1% smaller. In the measured cell, the relaxed fractional coordinates put every atom within 0.01 Å of its measured place.", "Measured: volume 14.63 Å³/atom (diffraction)."], "structure": {"cell": {"a": 3.249, "c": 12.786}, "sites": [["Rb", "2c", "1/3", "2/3", 0.25], ["Sc", "2a", 0, 0, 0], ["O", "4f", "1/3", "2/3", 0.584]], "relaxed_in": "r²SCAN", "before_relaxation": {"source": "a measured one from the Crystallography Open Database", "space_group": "P6_3/mmc", "cell": {"a": 3.251, "c": 12.786}, "sites": [["Rb", "2c", "1/3", "2/3", 0.25], ["Sc", "2a", 0, 0, 0], ["O", "4f", "1/3", "2/3", 0.5837]]}}, "notes_on_the_results": {"notes": ["Through its 6 O, Sc shares edges with 6 Sc. That count leaves out Rb.", "Another structure of this formula, one from the Materials Project in space group R-3m, lies 3 meV per atom above the crystal, which counts as a tie, and has nearly the same volume.", "The relaxed crystal is itself among the listed phases, one from the Materials Project, and the Materials Project or the COD lists a sample in its space group.", "No moments survive from a start with parallel spins.", "The band gap is indirect, from Γ to M. The least direct gap lies at M."]}, "run_times": {"relaxation_and_ground_state": ["r²SCAN single point, 2 runs (8 atoms): 4 s (98 k-points, spin-polarised) and 6 s (432 k-points) on 4 vCPUs (Intel Xeon).", "r²SCAN relaxation (8 atoms, 98 k-points, 4 steps): 6 s on 4 vCPUs (Intel Xeon 6975P-C).", "r²SCAN single point with band energies, 3 runs (8 atoms, 98 k-points): from 2 s (bands at 10 k-points) to 7 s (bands at 78 k-points) on 4 vCPUs, summing to 12 s.", "Together these used 1.9 vCPU-minutes."]}}